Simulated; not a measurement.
{"formula": "Ti4GeN3", "space_group": "P6_3/mmc", "property": "phonon spectrum", "method": {"name": "harmonic phonons by finite displacements in r²SCAN", "program": "The DFT code for the forces and phonopy 4.13 for the interpolation, with our own scripts for the force constants and sums", "known_error": "In our tests on crystals that r²SCAN makes metals without moments, the entropy at 298 K was typically 2% from the measured one and at worst 13% too low (13 crystals), the highest optical frequency at Γ, without any longitudinal shift, typically 4% and at worst 14% (14), and the zone's boundary wasn't tested."}, "notes": ["The force constants are from frozen waves at 8 distinct wavevectors, on a superlattice that is at least 12 Å across. The softest waves were calculated again with more k-points.", "The electrons are smeared by 0.15 eV, which weakens any anomaly that comes from the Fermi surface.", "The sums over the modes are given whether or not the crystal survives to each temperature, and leave out anharmonicity, thermal expansion and the electrons' part.", "The k-points can move a metal's low modes far: in our tests a denser mesh raised one by half in one metal, and made a large imaginary one real in another.", "An instability that the Fermi surface causes between the calculated wavevectors could be missed, as could a weak one to a uniform strain.", "The Debye temperature is that of a Debye spectrum with the same mean frequency, and can lie far from the usual one, which rests on the sound waves.", "The dispersion's lines are in the reciprocal axes of the conventional cell, and run from Γ up to the wave that doubles the primitive cell. A point with * is interpolated, which is least sure for the lowest branches, and can make a real mode imaginary."], "values": {"has_imaginary_modes": false, "highest_frequency_cm-1": 594, "optical_frequencies_at_gamma_cm-1": [69, 69, 77, 77, 111, 114, 114, 130, 140, 140, 146, 146, 200, 200, 205, 205, 218, 218, 220, 223, 223, 232, 287, 323, 344, 352, 359, 497, 497, 497, 497, 526, 527, 550, 554, 569, 569, 570, 570, 572, 576, 576, 576, 576, 576], "frequencies_at_zone_boundary_cm-1": {"A": [38, 38, 38, 38, 61, 61, 101, 101, 101, 101, 144, 144, 144, 144, 177, 177, 202, 202, 202, 202, 221, 221, 221, 221, 266, 266, 335, 335, 358, 358, 497, 497, 497, 497, 526, 526, 552, 552, 570, 570, 570, 570, 575, 575, 576, 576, 576, 576], "M": [99, 100, 138, 138, 207, 210, 210, 213, 214, 215, 228, 237, 244, 251, 252, 258, 260, 261, 276, 278, 289, 289, 302, 310, 310, 316, 317, 319, 325, 331, 507, 507, 534, 536, 536, 536, 539, 540, 566, 567, 572, 572, 572, 573, 573, 575, 592, 592], "L": [100, 100, 138, 138, 210, 210, 210, 210, 214, 214, 232, 232, 248, 248, 255, 255, 261, 261, 277, 277, 289, 289, 304, 304, 316, 316, 317, 317, 329, 329, 507, 507, 535, 535, 536, 536, 540, 540, 566, 566, 571, 571, 573, 573, 574, 574, 592, 592]}, "dispersion_cm-1": {"(ζ, 0, 0)": {"ζ = 0": [0, 0, 0, 69, 69, 77, 77, 111, 114, 114, 130, 140, 140, 146, 146, 200, 200, 205, 205, 218, 218, 220, 223, 223, 232, 287, 323, 344, 352, 359, 497, 497, 497, 497, 526, 527, 550, 554, 569, 569, 570, 570, 572, 576, 576, 576, 576, 576], "ζ = 1/4": [89, 90, 112, 120, 152, 161, 170, 172, 180, 183, 187, 188, 214, 215, 221, 223, 239, 242, 243, 244, 258, 261, 265, 277, 284, 296, 320, 327, 330, 335, 498, 499, 520, 521, 529, 529, 548, 548, 553, 554, 568, 569, 575, 575, 578, 579, 592, 594], "ζ = 1/2": [99, 100, 138, 138, 207, 210, 210, 213, 214, 215, 228, 237, 244, 251, 252, 258, 260, 261, 276, 278, 289, 289, 302, 310, 310, 316, 317, 319, 325, 331, 507, 507, 534, 536, 536, 536, 539, 540, 566, 567, 572, 572, 572, 573, 573, 575, 592, 592]}, "(ζ, ζ, 0)": {"ζ = 0": [0, 0, 0, 69, 69, 77, 77, 111, 114, 114, 130, 140, 140, 146, 146, 200, 200, 205, 205, 218, 218, 220, 223, 223, 232, 287, 323, 344, 352, 359, 497, 497, 497, 497, 526, 527, 550, 554, 569, 569, 570, 570, 572, 576, 576, 576, 576, 576], "ζ = 1/3*": [119, 120, 123, 123, 206, 206, 211, 211, 219, 219, 251, 253, 258, 258, 259, 259, 271, 271, 289, 289, 296, 296, 305, 309, 312, 313, 313, 315, 319, 319, 528, 528, 528, 528, 529, 529, 542, 542, 544, 544, 578, 578, 583, 583, 585, 587, 589, 591], "ζ = 1/2": [99, 100, 138, 138, 207, 210, 210, 213, 214, 215, 228, 237, 244, 251, 252, 258, 260, 261, 276, 278, 289, 289, 302, 310, 310, 316, 317, 319, 325, 331, 507, 507, 534, 536, 536, 536, 539, 540, 566, 567, 572, 572, 572, 573, 573, 575, 592, 592]}, "(0, 0, ζ)": {"ζ = 0": [0, 0, 0, 69, 69, 77, 77, 111, 114, 114, 130, 140, 140, 146, 146, 200, 200, 205, 205, 218, 218, 220, 223, 223, 232, 287, 323, 344, 352, 359, 497, 497, 497, 497, 526, 527, 550, 554, 569, 569, 570, 570, 572, 576, 576, 576, 576, 576], "ζ = 1/4*": [19, 19, 31, 56, 56, 89, 89, 89, 110, 110, 142, 142, 145, 145, 150, 200, 200, 201, 204, 204, 219, 219, 222, 222, 248, 280, 328, 341, 354, 359, 497, 497, 497, 497, 526, 526, 551, 553, 569, 569, 570, 570, 573, 576, 576, 576, 576, 576], "ζ = 1/2": [38, 38, 38, 38, 61, 61, 101, 101, 101, 101, 144, 144, 144, 144, 177, 177, 202, 202, 202, 202, 221, 221, 221, 221, 266, 266, 335, 335, 358, 358, 497, 497, 497, 497, 526, 526, 552, 552, 570, 570, 570, 570, 575, 575, 576, 576, 576, 576]}}, "density_of_states": {"bin_width_cm-1": 40, "percent_of_modes": [0, 1, 5, 5, 5, 15, 12, 14, 5, 0, 0, 0, 5, 15, 18]}, "mean_frequency_cm-1": 352, "mean_frequency_by_element_cm-1": {"Ti": 266, "Ge": 154, "N": 534}, "debye_temperature_of_the_mean_frequency_K": 676, "widest_gap_cm-1": 138, "branch_groups": [{"branches": 30, "range_cm-1": [0, 359], "kinetic_energy_percent": {"Ti": 76, "Ge": 20}}, {"branches": 18, "range_cm-1": [497, 594], "kinetic_energy_percent": {"N": 94}}], "zero_point_energy_meV_per_atom": 65.6, "vibrational_free_energy_meV_per_atom": {"50 K": 65, "100 K": 64, "200 K": 57, "298 K": 42, "600 K": -41, "1000 K": -206}, "vibrational_entropy_J_per_K_mol_atoms": {"50 K": 0.7, "100 K": 3.5, "200 K": 11.2, "298 K": 18.1, "600 K": 33.2, "1000 K": 45.4}, "isochoric_heat_capacity_J_per_K_mol_atoms": {"50 K": 1.9, "100 K": 7.1, "200 K": 15.2, "298 K": 19.3, "600 K": 23.3, "1000 K": 24.3}, "isochoric_specific_heat_at_298_K_J_per_g_K": 0.504, "mean_on_site_force_constant_N_per_m": {"Ti": 218, "Ge": 119, "N": 241}, "rms_displacement_along_one_axis_at_298_K_Å": {"Ti": 0.057, "Ge": 0.081, "N": 0.059}, "rms_displacement_along_one_axis_at_0_K_Å": {"Ti": 0.038, "Ge": 0.042, "N": 0.049}, "rms_displacement_by_axis_at_298_K_Å": {"Ti": {"c": 0.057, "perpendicular to c": 0.057}, "Ge": {"c": 0.054, "perpendicular to c": 0.091}, "N": {"c": 0.06, "perpendicular to c": 0.058}}}, "structure": {"cell": {"a": 3.008, "c": 22.652}, "sites": [["Ti", "4e", 0, 0, 0.1582], ["Ti", "4f", "1/3", "2/3", 0.055], ["Ge", "2c", "1/3", "2/3", 0.25], ["N", "2a", 0, 0, 0], ["N", "4f", "1/3", "2/3", 0.6078]], "relaxed_in": "r²SCAN", "starting_structure": "a calculated one, made by putting other elements into a structure from the Materials Project or the Crystallography Open Database and relaxing it with the learned potential PET-OMat"}, "ground_state": {"method": "r²SCAN", "program": "dft", "energy_above_hull_meV_per_atom": 10, "magnetic_order": "none"}, "notes_on_the_results": {"notes": ["The zone's boundary is listed only where a wave doubles the cell. The softest mode there has 62% of its kinetic energy on Ti, 24% on Ge and 14% on N, and moves the atoms mostly perpendicular to c."]}, "run_times": {"this_property": ["r²SCAN single point, 12 runs (16 atoms): from 35 s to 9.3 min (both of those: 1,024 k-points) on 4 vCPUs, summing to 61 min.", "r²SCAN single point, 9 runs: from 9 s (32 atoms, 512 k-points) to 18 s (32 atoms, 1,152 k-points) on one H100 GPU, summing to 1.9 min.", "r²SCAN single point, 45 runs: from 2.0 min (32 atoms, 512 k-points) to 9.8 min (64 atoms, 256 k-points) on 16 vCPUs, summing to 4.1 h.", "phonopy, phonon spectrum and thermal properties from given force constants (16 atoms): 4 s on 4 vCPUs (Intel Xeon).", "phonopy, phonon density of states from given force constants (16 atoms): 3 s on 4 vCPUs (Intel Xeon).", "phonopy, phonon dispersion from given force constants (16 atoms): 3 s on 4 vCPUs (Intel Xeon).", "Together these used 69 vCPU-hours and 1.9 min of an H100."]}}